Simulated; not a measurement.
{"formula": "BaSr5Au3", "space_group": "P2/m", "property": "Bader charges", "method": {"name": "r²SCAN, with Bader's analysis of the density", "program": "our DFT code", "known_error": "In our tests on over 100 crystals, our DFT code's and VASP's mean charges of an element differed by 0.01 e in the median, and by about 0.3 e at most, in perchlorates, where our DFT code's match a calculation with all the electrons."}, "notes": ["Sites are numbered by element in the order of the structure's list, and are given only where an element's atoms differ by 0.05 e or more.", "A Bader charge is not an oxidation state: in a salt it's usually smaller, and in an alloy it also counts how the atoms share the space.", "Our own script averages the atoms' charges, and gives any maximum of the density on a bond between two like atoms of a non-metal or metalloid to those atoms.", "Electrons between the atoms, as in an electride, count as an atom's unless the density has a maximum there.", "The values leave out spin–orbit coupling."], "caution": "The crystal's structure or ground state is in some doubt; see the notes after the results.", "structure": {"cell": {"a": 7.34, "b": 4.611, "c": 22.801, "beta": 90.77}, "sites": [["Ba", "2m", 0.2692, 0, 0.2255], ["Sr", "2m", 0.2603, 0, 0.8919], ["Sr", "2m", 0.2807, 0, 0.5603], ["Sr", "2n", 0.2157, 0.5, 0.3968], ["Sr", "2n", 0.2343, 0.5, 0.7232], ["Sr", "2n", 0.2374, 0.5, 0.0551], ["Au", "1a", 0, 0, 0], ["Au", "1h", 0.5, 0.5, 0.5], ["Au", "2m", 0.0082, 0, 0.664], ["Au", "2n", 0.4878, 0.5, 0.8366]], "relaxed_in": "r²SCAN", "starting_structure": "a calculated one from the Alexandria database"}, "values": {"mean_charges_e": {"Ba": 1.04, "Sr": 1.13, "Au": -2.23}, "charges_of_unlike_sites_e": {"Sr1": 1.13, "Sr2": 1.14, "Sr3": 1.13, "Sr4": 1.09, "Sr5": 1.15, "Au1": -2.33, "Au2": -2.3, "Au3": -2.23, "Au4": -2.14}, "mean_basin_volumes_Å3": {"Ba": 39.4, "Sr": 31.8, "Au": 62.5}}, "ground_state": {"method": "r²SCAN", "program": "our DFT code", "energy_above_hull_meV_per_atom": 3, "magnetic_order": "none"}, "notes_on_the_results": {"notes": ["The remaining notes are on the crystal's structure and ground state.", "The crystal's relaxation moved far from the starting structure."]}, "run_times": {"this_property": ["Our DFT code, r²SCAN single point with Bader charges (18 atoms, 140 k-points): 31 s on 16 vCPUs (AMD EPYC)."]}}